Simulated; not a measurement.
{"formula": "Pb3TiO5", "space_group": "P2_1", "property": "Pockels effect", "method": {"name": "r²SCAN perturbation theory for χ⁽²⁾, the Raman tensors, the Born charges and the vibrations at Γ, in a clamped cell at 0 K and at low optical frequency", "program": "The DFT code, with our own scripts for combining those by Veithen, Gonze and Ghosez's formula", "known_error": "In our tests on ten bulk crystals with gaps over 1.5 eV in r²SCAN, a main entry was typically 16% from the measured one and 0.6 to 1.3 times it, but three or four times off against films of AlN and GaN, and other entries were rougher."}, "notes": ["r is in Voigt's notation, with x along a, y along b and z normal to both. Symmetry gives the entries that aren't listed, and all change sign in the inverted crystal.", "Each largest value is over all polarisations of the light and directions of the field. The field's sense, which isn't given, is the one that makes r positive, and its parts' signs follow that.", "A field E changes the refractive index n by −n³rE/2.", "The electrons' and the ions' parts are given for the six largest entries only.", "Where a cation has a lone pair, as Pb, Bi and Sn can, r²SCAN can greatly overstate the polar distortion, as it did in PbTiO₃ and Sn₂P₂S₆.", "The values leave out spin–orbit coupling.", "The remaining notes are on the crystal's structure and ground state.", "In a wide-gap oxide of Ti, V, Nb, Ta, Mo or W, the gap in r²SCAN is typically 0 to 15% below the measured edge of absorption, by our tests.", "With spin–orbit coupling a gap in r²SCAN is usually too narrow, so it needn't be nearer the real one than the gap without."], "values": {"largest_r_pm_per_V": 3.16, "largest_n3r_pm_per_V": 35.2, "largest_n3r_over_the_permittivity_along_the_field_pm_per_V": 2.11, "of_the_largest_r": {"light_polarised": "at θ = 38° from z and φ = 86° from x", "field": "at θ = 29° from z and φ = 40° from x", "electrons_part_pm_per_V": 0.65, "ions_part_pm_per_V": 2.5, "clamped_permittivity_along_the_field": 25.4, "vibrations_that_give_most": [{"frequency_cm-1": 132, "part_pm_per_V": 1.33, "kinetic_energy": "52% on O, 30% on Pb and 19% on Ti"}, {"frequency_cm-1": 97, "part_pm_per_V": 0.49, "kinetic_energy": "45% on Pb, 41% on O and 14% on Ti"}]}, "of_the_largest_n3r_over_the_permittivity": {"light_polarised": "at θ = 5° from z and φ = 0° from x", "field": "along b", "refractive_index": 2.217, "r_pm_per_V": 2.75, "electrons_part_pm_per_V": 0.72, "ions_part_pm_per_V": 2.02, "clamped_permittivity_along_the_field": 14.2, "vibrations_that_give_most": [{"frequency_cm-1": 148, "part_pm_per_V": 0.97, "kinetic_energy": "51% on Pb, 34% on O and 15% on Ti"}, {"frequency_cm-1": 167, "part_pm_per_V": 0.65, "kinetic_energy": "69% on O and 22% on Ti"}]}, "r_pm_per_V": {"r43": -2.84, "r32": -2.75, "r22": 1.9, "r41": -1.2, "r63": -0.27, "r12": -0.16, "r61": 0.14, "r52": -0.08}, "electrons_parts_pm_per_V": {"r43": -0.67, "r32": -0.7, "r22": 1.06, "r41": -0.15, "r63": -0.14, "r12": -0.43}, "ions_parts_pm_per_V": {"r43": -2.17, "r32": -2.05, "r22": 0.84, "r41": -1.05, "r63": -0.13, "r12": 0.27}, "refractive_indices_for_light_polarised": {"at θ = 31° from z and φ = 180° from x": 2.186, "along b": 2.263, "at θ = 59° from z and φ = 0° from x": 2.277}}, "structure": {"cell": {"a": 5.459, "b": 10.56, "c": 5.65, "beta": 93.63}, "sites": [["Pb", "2a", 0.0222, 0, 0.0096], ["Pb", "2a", 0.0091, 0.2711, 0.5024], ["Pb", "2a", 0.4727, 0.5167, 0.5488], ["Ti", "2a", 0.4714, 0.2793, 0.0465], ["O", "2a", 0.1436, 0.9558, 0.3947], ["O", "2a", 0.2014, 0.8154, 0.9011], ["O", "2a", 0.3266, 0.3598, 0.7862], ["O", "2a", 0.3191, 0.3471, 0.2959], ["O", "2a", 0.4117, 0.1117, 0.0399]], "relaxed_in": "r²SCAN", "starting_structure": "a calculated one from the Open Quantum Materials Database"}, "ground_state": {"method": "r²SCAN", "program": "dft", "energy_above_hull_meV_per_atom": 32, "magnetic_order": "none"}, "notes_on_the_results": {"notes": ["The electrons' response keeps r²SCAN's own gap, which is about 3.1 eV on its k-mesh, though a mesh can miss the band edges. The cell is clamped, as above its acoustic resonances, so the part that a piezoelectric strain adds is left out.", "The product n³r is largest for about the same light and field as r."]}, "run_times": {"this_property": ["r²SCAN DFPT Raman tensors and χ⁽²⁾ with their ground state (18 atoms, 18 k-points, 32-point k-mesh for the density and further k-points of its own for the field's response): 2.7 min on 16 vCPUs (AMD EPYC).", "r²SCAN DFPT Γ-point phonons, permittivity and Born charges with their ground state (18 atoms, 36 k-points, further k-points of its own for the field's response): 6 s on one H100 GPU.", "Together these used 43 vCPU-minutes and 6 s of an H100."]}}